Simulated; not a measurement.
{"formula": "Pt2Cu3Au3", "space_group": "Immm", "property": "optical response and colour of a metal", "method": {"name": "r²SCAN", "program": "dft", "known_error": "In our tests on 21 metals, its reflectance near 633 nm missed the measured one by 4 percentage points in the median, but by 19 to 28 in copper, TiN and AuAl₂, and in an earlier test by 38 in VN."}, "notes": ["The spectrum is that of independent particles, without local fields or spin–orbit coupling. The free electrons' damping isn't calculated, but taken as 0.1 eV. The transitions between bands are smeared by 0.1 eV, and their lifetimes, which would smooth peaks and dips, are left out.", "A reflectance is a flat surface's at normal incidence, and the colour is that of its mirror reflection in daylight. They and ε are means over polarisations. The film is free-standing and has that mean ε, and the sunlight is AM1.5G. The sphere is far smaller than the wavelength, and a value for a range is a mean over photon energy.", "r²SCAN puts the filled d bands of Cu and Au too high, so any transitions from them begin too low, in a true metal by some tenths of an eV.", "The lowest plasmon is taken as the first energy at which ε₁ rises through zero with an ε₂ under 2, or under 5 if that zero is sharp."], "structure": {"cell": {"a": 3.727, "b": 4.012, "c": 15.847}, "sites": [["Pt", "4i", 0, 0, 0.2528], ["Cu", "2a", 0, 0, 0], ["Cu", "4j", 0.5, 0, 0.3711], ["Au", "2c", 0.5, 0.5, 0], ["Au", "4j", 0.5, 0, 0.1214]], "relaxed_in": "r²SCAN", "starting_structure": "a calculated one from the Alexandria database"}, "values": {"unscreened_plasma_energy_of_free_electrons_eV": 6.26, "least_unscreened_plasma_energy_over_polarisations_eV": 6.13, "polarisation_of_plasmon_and_onset": "none, as they are those of the mean ε", "lowest_plasmon_eV": null, "interband_onset_eV": null, "reflectance_percent": {"450 nm": 57, "550 nm": 64, "633 nm": 66, "650 nm": 67}, "permittivity_at_633_nm": {"ε1": -11, "ε2": 17}, "interband_ε2": {"0.5 eV": 74, "0.75 eV": 36, "1 eV": 26, "1.25 eV": 24, "1.5 eV": 21, "2 eV": 16, "3 eV": 8.9, "5 eV": 5.4}, "plasmonic_quality_−ε1/ε2_at_633_nm": 0.66, "colour_CIELAB": {"L*": 84, "a*": -1, "b*": 6, "C*": 6}, "sunlight_absorbed_by_an_opaque_piece_percent": 30, "daylight_through_a_10_nm_film_percent": 28, "width_of_hyperbolic_range_eV": 0.0, "absorption_of_a_small_sphere_in_water_um2_per_um3": {"400 to 700 nm": 21, "700 to 1350 nm": 4.1}, "mean_interband_ε2_from_800_to_2500_nm": 32}, "ground_state": {"method": "r²SCAN", "program": "dft", "energy_above_hull_meV_per_atom": 56, "magnetic_order": "none"}, "notes_on_the_results": {"notes": ["The free electrons' plasma energy is 6.26 eV (6.2 along a, 6.4 along b and 6.1 along c). The mean ε₁ first rises through zero at 5.80 eV, but with an ε₂ of 4.8 that is too damped to count as a plasmon. With such a loss a zero counts only if its width is under a fifth of its energy, and this one's width is more than that energy. The mean ε has no plasmon up to 24 eV.", "The mean ε₂ of the transitions between bands is already over 1 at 0.3 eV, the lowest energy that is looked at, so no onset is given.", "At 633 nm, depending on the polarisation, it reflects 68% along a, 67% along b and 64% along c, a contrast of 4 points.", "The absorption of a small sphere of it in water has no strong, clear peak between 0.5 and 5 eV, but rises to 78 μm² per μm³ by 5 eV. The sphere's plasmon needs ε₁ near −3.5 and a small ε₂.", "From 6.33 eV to 8 eV, the highest that is looked at, ε₁ is negative for one polarisation and positive for another, and that is the widest of several such stretches. But to count as hyperbolic it has to be larger in size than ε₂ in both, and no such range is 0.05 eV wide. Within that stretch it comes nearest at 7.68 eV, where ε is 0.18 + 4.3i along a, −0.10 + 3.9i along b and 0.11 + 3.8i along c."]}, "run_times": {"this_property": ["r²SCAN single point with independent-particle optics (8 atoms, 512 k-points, 124 bands, k·p interpolation between the k-points): 2.3 min on 4 vCPUs (Intel Xeon)."]}}